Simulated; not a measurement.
{"formula": "Ge4SeS3", "space_group": "P-1", "property": "Seebeck coefficient against doping and temperature", "of": {"carriers": "holes"}, "method": {"name": "Boltzmann equation at a constant relaxation time, on HSE06's bands with spin–orbit coupling, as our own script fitted them to its levels and r²SCAN's", "program": "The DFT code and BoltzTraP2 26.3.1", "known_error": "In our only tests with gaps over 1 eV in r²SCAN, on three oxides and TiCoSb, whose gaps reach 2.2 eV, it fell short of all 14 measured coefficients, typically by a third. Our checks add no k-points between the lines that a note describes, so a value can occasionally be off by several times what they show, above all where many bands cross near an edge, as in a supercell."}, "notes": ["Each mass is that of one parabolic band with as many holes and the same conductivity or Seebeck coefficient.", "The values without an axis are for grains of all orientations side by side. In so low a symmetry the axes are the conductivity's principal ones, which are found anew at each doping and temperature.", "While one sign of carrier conducts, the coefficient depends on how the relaxation time changes with energy, and not on its length. The second set of values has scattering in proportion to the density of states, which in doped crystals missed measurements by more, nearly always falling short, and sometimes had the wrong sign.", "Doping only moves the Fermi level in the static crystal's bands, which is crude at 10²¹ per cm³. Phonon drag and polarons are left out, and whether the crystal can be so doped or so heated isn't calculated.", "The remaining notes are on the crystal's structure and ground state.", "The gap in r²SCAN+rVV10 is typically 20 to 30% too narrow, by our tests."], "structure": {"cell": {"a": 5.772, "b": 5.772, "c": 11.264, "alpha": 101.97, "beta": 101.65, "gamma": 101.43}, "sites": [["Ge", "2i", 0.114, 0.2517, 0.117], ["Ge", "2i", 0.2436, 0.624, 0.6295], ["Ge", "2i", 0.2426, 0.8628, 0.3712], ["Ge", "2i", 0.3783, 0.2492, 0.8776], ["Se", "2i", 0.2989, 0.2984, 0.3498], ["S", "2i", 0.194, 0.2135, 0.6569], ["S", "2i", 0.2077, 0.6945, 0.1495], ["S", "2i", 0.2967, 0.8087, 0.8512]], "relaxed_in": "r²SCAN+rVV10", "starting_structure": "an ordered model of a disordered alloy, made by putting other elements into a structure from the Materials Project or the Crystallography Open Database and relaxing it with the learned potential PET-OMat"}, "values": {"net_doping_per_cm3": [1e+18, 1e+19, 1e+20, 1e+21], "seebeck_coefficient_microvolt_per_K": {"300 K": [518, 322, 150, 62], "600 K": [642, 445, 259, 111], "900 K": [711, 513, 319, 146]}, "seebeck_coefficient_with_scattering_by_density_of_states_microvolt_per_K": {"300 K": [468, 272, 92, 45], "600 K": [555, 358, 169, 67], "900 K": [621, 424, 232, 93]}, "seebeck_coefficient_by_axis_microvolt_per_K": {"best conducting": {"300 K": [509, 313, 138, 55], "600 K": [621, 424, 237, 101], "900 K": [690, 493, 300, 135]}, "second": {"300 K": [523, 328, 157, 82], "600 K": [685, 488, 299, 131], "900 K": [746, 548, 352, 162]}, "third": {"300 K": [540, 344, 174, 48], "600 K": [645, 448, 259, 100], "900 K": [707, 509, 315, 139]}}, "conductivity_over_relaxation_time_1e18_per_ohm_m_s": {"300 K": [0.03, 0.3, 3.0, 27], "600 K": [0.029, 0.29, 2.9, 26], "900 K": [0.027, 0.27, 2.7, 26]}, "conductivity_over_relaxation_time_by_axis_1e18_per_ohm_m_s": {"best conducting": {"300 K": [0.053, 0.53, 5.1, 35], "600 K": [0.046, 0.45, 4.3, 34], "900 K": [0.039, 0.39, 3.8, 32]}, "second": {"300 K": [0.019, 0.19, 2.0, 27], "600 K": [0.021, 0.21, 2.2, 28], "900 K": [0.024, 0.24, 2.5, 28]}, "third": {"300 K": [0.017, 0.17, 1.8, 20], "600 K": [0.02, 0.2, 2.0, 18], "900 K": [0.019, 0.19, 1.9, 17]}}, "undoped_seebeck_coefficient_microvolt_per_K": {"900 K": -418}, "undoped_seebeck_coefficient_with_scattering_by_density_of_states_microvolt_per_K": {"900 K": -286}, "undoped_seebeck_coefficient_by_axis_microvolt_per_K": {"best conducting": {"900 K": -421}, "second": {"900 K": -575}, "third": {"900 K": -211}}, "undoped_conductivity_over_relaxation_time_1e18_per_ohm_m_s": {"900 K": 0.00079}, "undoped_conductivity_over_relaxation_time_by_axis_1e18_per_ohm_m_s": {"best conducting": {"900 K": 0.0011}, "second": {"900 K": 0.0007}, "third": {"900 K": 0.00055}}, "undoped_carriers_of_each_sign_per_cm3": {"900 K": 9000000000000000.0}, "fermi_level_below_the_valence_band_top_eV": {"300 K": [-0.09, -0.03, 0.06, 0.22], "600 K": [-0.24, -0.12, 0.01, 0.2], "900 K": [-0.42, -0.24, -0.06, 0.18]}, "conductivity_mass_in_electron_masses": {"300 K": [0.95, 0.95, 0.95, 1.0], "600 K": [0.98, 0.98, 0.99, 1.1], "900 K": [1.0, 1.0, 1.0, 1.1]}, "seebeck_mass_in_electron_masses": {"300 K": [1.2, 1.2, 1.3, 2.1], "600 K": [1.6, 1.6, 1.7, 2.1], "900 K": [1.8, 1.8, 1.8, 2.0]}, "highest_power_factor_over_relaxation_time_1e10_W_per_m_K2_s": {"300 K": 13, "600 K": 33, "900 K": 54}, "doping_at_that_power_factor_per_cm3": {"300 K": 6e+20, "600 K": 8e+20, "900 K": 1e+21}, "seebeck_coefficient_at_that_power_factor_microvolt_per_K": {"300 K": 85, "600 K": 127, "900 K": 148}, "with_a_coefficient_of_at_least_100_microvolt_per_K": {"highest_power_factor_over_relaxation_time_1e10_W_per_m_K2_s": {"300 K": 11}, "doping_at_that_power_factor_per_cm3": {"300 K": 4e+20}, "seebeck_coefficient_at_that_power_factor_microvolt_per_K": {"300 K": 101}}, "gap_of_these_bands_eV": 1.6}, "ground_state": {"method": "r²SCAN+rVV10", "program": "dft", "energy_above_hull_meV_per_atom": 27, "magnetic_order": "none"}, "notes_on_the_results": {"notes": ["The bands are r²SCAN's, corrected by a fit to HSE06's own levels at 40 k-points. Near the edges the fit misses a point that is left out of it by about 6 meV, on average.", "The bands have a gap of 1.60 eV, against a gap of 1.26 eV in r²SCAN with spin–orbit coupling.", "Within 0.3 eV of their top, the valence bands have maxima at Γ (one valley), at the zone-boundary point k = (0.5, −0.5, 0.5) (one valley, 0.14 eV lower), at a point near k = (−0.35, 0.28, 0.03) (2 valleys, 0.14 eV lower) and at a point near k = (−0.47, 0.43, 0.14) (2 valleys, 0.29 eV lower). Here k is in the reciprocal axes of the conventional cell. Valleys with a barrier of under 15 meV between them count as one. Where two bands cross, the interpolation can make the crossing look like a valley.", "The sums count the calculated bands' states within 1.2 eV of the band edges, with BoltzTraP2's limit on the Fermi function's argument (fd._FD_XMAX) set to 60. For the second set, our script finds the mean squared velocity at each energy in bins of 0.005 meV, on up to eight randomly shifted k-meshes.", "BoltzTraP2 interpolated the bands from 1,960 k-points that symmetry leaves distinct, and misses further points near the edges by about 5 meV. The crystal's lattice planes lie up to 10.7 Å apart, so each k-point near a band edge was put on a line of 12 across the zone, at right angles to those planes. As a check, the sums were repeated with lines of half as many, and with a Fourier series that is smoother from one line to the next, each time with other random shifts. That changes the given tables of Seebeck coefficients and conductivities by 2% or less, with a coefficient's size taken as at least 86 μV/K and at most 500.", "The undoped values hang on the gap, and the coefficient above all on the assumption that electrons and holes have the same relaxation time. At 900 K they hold only for a perfect crystal, since a real one's defects can outnumber so few carriers. At 300 and 600 K so few carriers cross the gap that they aren't given.", "The highest power factor is sought among the dopings of 10¹⁷ to 10²¹ per cm³ that give the coefficient the carriers' own sign, and leave the Fermi level within 0.5 eV of the gap. At 300 K its coefficient is under 100 μV/K in size, so the carriers' own conduction of heat would leave a poor thermoelectric."]}, "run_times": {"this_property": ["r²SCAN single point, 2 runs (16 atoms): 17 s (32 k-points) and 72 s (120 k-points) on 4 vCPUs (Intel Xeon).", "r²SCAN single point with band energies (16 atoms, 32 k-points, bands at 139 k-points): 3 s on one H100 GPU.", "r²SCAN single point with band energies, 2 runs (16 atoms, 32 k-points): 23 s (bands at 15 k-points) and 28 s (bands at 52 k-points) on 4 vCPUs (Intel Xeon 6975P-C).", "r²SCAN+SOC single point with band energies, 29 runs (16 atoms, 32 k-points): from 19 s (bands at 10 k-points) to 4.3 min (bands at 81 k-points) on 16 vCPUs, summing to 46 min.", "Gaussian-process model of a hybrid's correction to the bands, 3 runs: 2 s each on 4 vCPUs (AMD EPYC), summing to 6 s.", "HSE06+SOC single point with band energies, 4 runs (16 atoms, 18 k-points, light settings): from 2.0 min (bands at 6 k-points) to 2.1 min (bands at 9 k-points) on 32 vCPUs (AMD EPYC), summing to 8.1 min.", "BoltzTraP2, band interpolation and Boltzmann transport, 3 runs (16 atoms, 13 bands): from 21 s to 26 s (both of those: 1,960 irreducible k-points) on 4 vCPUs (AMD EPYC), summing to 69 s.", "BoltzTraP2, band interpolation and search for valleys (16 atoms, 13 bands, 591 irreducible k-points): 5 s on 4 vCPUs (AMD EPYC).", "Together these used 17 vCPU-hours and 3 s of an H100."]}}